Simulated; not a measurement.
{"formula": "CrNi4Zn3", "space_group": "P4/mmm", "property": "magnetic ground state among collinear orders", "method": {"name": "r²SCAN", "program": "dft", "known_error": "On metals of V to Ni other than oxides and halides in our tests, it told rightly whether a magnet has a net moment or is an antiferromagnet in 82 of 96, made strong magnets' net moments 14% too large on average, and gave moments to 13 of 22 that have no magnetic order. Its competing phases and elements may have used any of our builds. Put on one zero, their energies agreed within 0.13 meV per atom in nine of ten, but about one magnetic run in fifty ended in another state."}, "notes": ["The moments are spins alone, and a site's is that within a sphere whose radius is about 0.4 of its atom's shortest bond.", "r²SCAN puts the magnetic metals Cr, Fe and Co too low in energy beside many of their compounds, so one that has been made can seem unstable, most of all where that element is among its competing phases.", "Plain r²SCAN's moments in the antiferromagnetic metals that we tested were about right where the measured ones are large, but 1 to 2 μB too high where those are about 2 μB or less. Plain r²SCAN also gives moments, small or large, to many metals that have no magnetic order."], "caution": "Some of these results are doubtful; see the notes after them.", "structure": {"cell": {"a": 2.623, "c": 13.508}, "sites": [["Cr", "1a", 0, 0, 0], ["Ni", "2h", 0.5, 0.5, 0.129], ["Ni", "2h", 0.5, 0.5, 0.3762], ["Zn", "1b", 0, 0, 0.5], ["Zn", "2g", 0, 0, 0.2534]], "relaxed_in": "r²SCAN", "starting_structure": "a calculated one from the Alexandria database"}, "values": {"magnetic_order": "antiferromagnetic", "kind_of_order_is_decided_in_this_method": true, "net_moment_μB_per_formula_unit": 0.0, "site_moments_μB": {"Cr": [2.68, -2.68]}, "list_of_orders": [{"order": "the ground state's order (spins opposed in all of the Cr–Cr pairs at 2.62 Å and none at 13.51 Å)", "energy_meV_per_magnetic_atom": -418}, {"order": "spins opposed in all of the Cr–Cr pairs at 2.62 Å and all at 13.51 Å", "energy_meV_per_magnetic_atom": -394}, {"order": "spins opposed in half of the Cr–Cr pairs at 2.62 Å and all at 13.51 Å", "energy_meV_per_magnetic_atom": -237}, {"order": "spins opposed in none of the Cr–Cr pairs at 2.62 Å and all at 13.51 Å", "energy_meV_per_magnetic_atom": -9.1}, {"order": "parallel spins", "energy_meV_per_magnetic_atom": 0}]}, "ground_state": {"method": "r²SCAN", "program": "dft", "energy_above_hull_meV_per_atom": 13}, "notes_on_the_results": {"notes": ["By their coarse meshes of k-points, the list's energies can be several meV off.", "Spins are opposed in all of the Cr–Cr pairs at 2.62 Å and in none at 3.71 Å. The spins form alternating (110) layers, 1.9 Å apart.", "This is the lowest state found from 16 collinear starts. The list's distances and energies, per Cr, are from rougher runs with fewer k-points, on one structure close to the final one. With the two compared states relaxed and with the full k-points, this state lies 288 meV per Cr below parallel spins."]}}